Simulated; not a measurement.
{"formula": "BaSm2PtO5", "space_group": "P4/mbm", "property": "electronic permittivity and Born charges", "method": {"name": "HSE06 perturbation theory, with the ions held, on the structure from r²SCAN", "program": "our DFT code", "known_error": "In our tests of HSE06 on 19 crystals without moments, the electronic permittivity was typically 2% from the measured one, and at worst 35% too low, but no tested crystal had 4f in the core."}, "notes": ["The indices and the reflectance, at normal incidence, hold well below the gap and above the vibrations, and the polarisability is by Clausius and Mossotti's relation. A single permittivity is a mean over directions, and the single index and the reflectance follow from the mean electronic permittivity. The principal indices are listed lowest first, and the birefringence is their spread.", "Tensors have x along a and y in the plane of a and b, and a Born tensor is that of the atom at its site's listed position, with a row for each direction of the field. An element's sites are numbered in the structure's order.", "The structure's stability wasn't tested in HSE06.", "The values leave out spin–orbit coupling.", "The remaining notes are on the crystal's structure and ground state.", "Sm is calculated as trivalent, with its 4f electrons held in the core, so their moment and levels are left out. Its PAW file is pslibrary's, regenerated with an added f projector that was set by agreement with VASP.", "Sm's empty 4f level may really lie below the conduction band, and narrow the gap.", "The gap in r²SCAN is usually too narrow, unless a real 4f level lies inside it.", "With spin–orbit coupling a gap in r²SCAN is usually too narrow, so it needn't be nearer the real one than the gap without.", "The ground state's values with spin–orbit coupling are our DFT code's without it, plus the changes that VASP finds in r²SCAN, since our DFT code can't add it with our PAW files that hold 4f electrons in the core."], "caution": "The crystal's structure or ground state is in some doubt; see the notes after the results.", "structure": {"cell": {"a": 6.683, "c": 5.915}, "sites": [["Ba", "2a", 0, 0, 0], ["Sm", "4h", 0.1734, 0.6734, 0.5], ["Pt", "2d", 0, 0.5, 0], ["O", "2b", 0, 0, 0.5], ["O", "8k", 0.3603, 0.8603, 0.256]], "relaxed_in": "r²SCAN", "starting_structure": "a measured one from the Crystallography Open Database"}, "values": {"electronic_permittivity": 4.77, "refractive_index": 2.18, "principal_refractive_indices": [2.162, 2.162, 2.229], "birefringence": 0.067, "reflectance_below_the_gap": 0.138, "electronic_polarisability_Å3_per_formula_unit": 17.6, "electronic_permittivity_tensor": [[4.67, 0, 0], [0, 4.67, 0], [0, 0, 4.97]], "born_charges_e": [{"site": "Ba", "mean": 2.89, "tensor": [[2.98, -0.05, 0], [0.05, 2.98, 0], [0, 0, 2.69]]}, {"site": "Sm", "mean": 4.23, "tensor": [[4.24, 0.49, 0], [0.49, 4.24, 0], [0, 0, 4.21]]}, {"site": "Pt", "mean": 0.88, "tensor": [[0.07, -1.29, 0], [-1.29, 0.07, 0], [0, 0, 2.5]]}, {"site": "O1", "mean": -2.68, "tensor": [[-2.93, 0.3, 0], [-0.3, -2.93, 0], [0, 0, -2.18]]}, {"site": "O2", "mean": -2.39, "tensor": [[-2.15, -0.43, 0.49], [-0.43, -2.15, 0.49], [0.66, 0.66, -2.86]]}]}, "ground_state": {"method": "r²SCAN", "program": "our DFT code", "energy_above_hull_meV_per_atom": 0, "magnetic_order_without_4f_moments": "none"}, "notes_on_the_results": {"notes": ["The remaining notes are on the crystal's structure and ground state.", "The ground state's band edges weren't searched for again with spin–orbit coupling, so its gap with that may be too wide."]}, "run_times": {"this_property": ["Our DFT code, HSE06 single point (18 atoms, 3×3×3 k-mesh): 51 s on 16 vCPUs (Intel Xeon).", "Our DFT code, HSE06 DFPT permittivity and Born charges with their ground state (18 atoms, 3×3×3 k-mesh): 3.9 min on 16 vCPUs (Intel Xeon).", "Together these used 76 vCPU-minutes."]}}